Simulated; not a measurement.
{"formula": "Ac5GaTe8", "space_group": "I-4", "property": "orbital make-up of the electronic states", "method": {"name": "r²SCAN+rVV10, with Löwdin's projections of the states", "program": "our DFT code", "known_error": "In our tests on 61 crystals, our DFT code and VASP agreed within 0.05 eV on a centre and 1 point on a share nine times in ten, but another choice of orbitals often changes a share by 10 to 60% of itself, and typically moves a centre by 0.1 eV, or by 0.3 for an early metal's d and 0.7 for a metal's p."}, "notes": ["Our DFT code projects the states on free atoms' orbitals, made orthogonal by Löwdin's method, and our own script averages over energy, so counts and shares are approximate.", "A shell's centre is the mean energy of the middle 80% of its filled states, over all its element's atoms, and its marks are the means around their 10% and 90% points. Its count includes its share of the bonds, so a formally empty shell has one too.", "The shares of the highest filled and the lowest empty state are means over any states that are degenerate with them. Those within 0.3 eV can differ, since a flatter band nearby can outweigh that state.", "The rest of the states lies in shells that aren't named, such as most elements' outer s, or in no orbital, as between the atoms. Most metals' empty p shells aren't projected on, so their neighbours' counts and shares take in part of that weight.", "The d shell of Ac is wide enough to take in part of the neighbours' states, so its weight in the filled states can be too high.", "The f shell of Ac is empty in the free atom, so its count is mixed in from other states, and its weight in the filled states depends much on the projection.", "r²SCAN puts the empty f levels of Ac too low, so their share of the lowest empty states can be too high.", "These states are calculated without spin–orbit coupling, which would split Te 5p.", "The remaining notes are on the crystal's structure and ground state.", "The gap in r²SCAN+rVV10 is typically 20 to 30% too narrow, by our tests."], "values": {"filled_shells": {"Ga 4s": {"electrons_per_atom": 1.9, "centre_eV": -3.74, "lower_mark_eV": -5.1, "upper_mark_eV": -0.4}, "Ga 4p": {"electrons_per_atom": 1.1, "centre_eV": null, "lower_mark_eV": null, "upper_mark_eV": -0.9}, "Ac 6d": {"electrons_per_atom": 1.9, "centre_eV": null, "lower_mark_eV": null, "upper_mark_eV": -0.8}, "Ac 5f": {"electrons_per_atom": 0.5, "centre_eV": -2.76, "lower_mark_eV": -10.2, "upper_mark_eV": -0.5}, "Te 5s": {"electrons_per_atom": 1.6, "centre_eV": -10.3, "lower_mark_eV": -11.0, "upper_mark_eV": -9.4}, "Te 5p": {"electrons_per_atom": 4.4, "centre_eV": -1.95, "lower_mark_eV": -3.6, "upper_mark_eV": -0.6}}, "shares_within_0.3_eV_of_the_valence_band_top_percent": {"Te 5p": 69, "Ga 4s": 11, "Ac 6d": 11, "Ac 5f": 5, "Ga 4p": 1, "the rest": 3}, "shares_within_0.3_eV_of_the_conduction_band_bottom_percent": {"Ac 6d": 74, "Ac 5f": 9, "Te 5p": 8, "Ga 4p": 2, "Te 5s": 1, "the rest": 6}, "shares_of_the_highest_filled_state_percent": {"Te 5p": 66, "Ga 4s": 16, "Ac 6d": 11, "Ac 5f": 4, "the rest": 3}, "shares_of_the_lowest_empty_state_percent": {"Ac 6d": 77, "Ac 5f": 9, "Te 5p": 7, "Ga 4p": 1, "the rest": 6}}, "structure": {"cell": {"a": 9.93, "c": 9.957}, "sites": [["Ga", "2a", 0, 0, 0], ["Ac", "2c", 0, 0.5, 0.25], ["Ac", "8g", 0.1282, 0.2522, 0.6284], ["Te", "8g", 0.0749, 0.3239, 0.9541], ["Te", "8g", 0.0761, 0.1759, 0.3055]], "relaxed_in": "r²SCAN+rVV10", "starting_structure": "a calculated one from the Alexandria database"}, "ground_state": {"method": "r²SCAN+rVV10", "program": "our DFT code", "energy_above_hull_meV_per_atom": 24, "magnetic_order": "none"}, "notes_on_the_results": {"notes": ["Part of Ga 4p lies far down, among the s bands, which pull its lower mark down to −10.5 eV, and can pull its centre too, which comes out at −3.38 eV, so neither is given as a value.", "Part of Ac 6d lies far down, among the s bands, which pull its lower mark down to −10.3 eV, and can pull its centre too, which comes out at −3.07 eV, so neither is given as a value.", "Energies are from the valence-band top, and states are counted down to −12 eV, or −17 for Ga 4s, Ga 4p, Ac 6d, Te 5s and Te 5p. A shell may have gaps between its marks, so its centre is a mean and needn't be a level. Weight in a distant band can pull a mark far out, and the centre too."]}, "run_times": {"this_property": ["Our DFT code, r²SCAN+rVV10 single point with density of states (14 atoms, 4×4×4 k-mesh, 8×8×8 k-mesh for the density of states): 2.0 min on 16 vCPUs (Intel Xeon)."]}}